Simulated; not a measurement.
{"formula": "Ti6Al2N", "space_group": "P-3m1", "property": "surface energy and work function", "of": {"face": "(1 0 -1 1)", "terminations": ["TiAl, with N at 0.29 Å beneath it as cut", "2 Ti, with 2 Ti at 0.52 Å beneath it as cut"]}, "method": {"name": "r²SCAN on a slab", "program": "dft", "known_error": "In our r²SCAN tests on four faces of Fe and Ni, work functions were 0.25 to 1.0 eV too low, and Fe's mean surface energy matched measurement; other magnets' are untested."}, "notes": ["The slab was started in the crystal's magnetic order, and no other was tried at the face.", "The surface stress is rough: in our test on one face of a metal, it went from 0.8 to 1.9 N/m with the mesh and the thickness.", "The cut breaks 25.2 Ti–Al (2.87 to 2.89 Å), 25.2 Ti–Ti (2.85 to 2.94 Å) and 5.0 Ti–N (2.07 Å) bonds per nm², for the two new faces together.", "The slab's two sides differ, so its energy and stress are their means, and any pair of numbers is in the order of the terminations.", "The slab is bare and stoichiometric. A learned potential (PET-OMat) chose its cut and starting positions, from which r²SCAN relaxed it, with its middle held. A reconstruction may have been missed, and no other thickness was tried."], "caution": "The crystal's structure or ground state is in some doubt; see the notes after the results.", "values": {"mean_surface_energy_J_per_m2": 2.28, "work_function_eV": [3.78, 3.61], "mean_tensile_surface_stress_averaged_over_directions_N_per_m": 1.5, "outer_atoms_move_out_from_slab_middle_A": [{"Al": -0.15, "Ti": -0.03}, {"Ti": -0.12}]}, "structure": {"cell": {"a": 5.778, "c": 4.708}, "sites": [["Ti", "6i", 0.1681, 0.8319, 0.256], ["Al", "2d", "1/3", "2/3", 0.7552], ["N", "1a", 0, 0, 0]], "relaxed_in": "r²SCAN", "starting_structure": "a guess, made by putting other elements into another crystal's structure, and relaxing or resizing it with learned potentials", "slab": {"atoms": 54, "thickness_A": 10.3, "surface_cell": {"a": 5.78, "b": 13.74, "gamma": 90.0}}}, "ground_state": {"method": "r²SCAN", "program": "dft", "energy_above_hull_meV_per_atom": 8, "magnetic_order": "antiferromagnetic", "kind_of_order_is_decided_in_this_method": false}, "notes_on_the_results": {"notes": ["Another cut of this face gives 2.28 J/m², as the mean of its two sides.", "Another cut of this face gives 2.32 J/m².", "The remaining notes are on the crystal's structure and ground state.", "The magnetic order is undecided, since the lowest states are too close to rank with confidence. Only some starts reach its moments, and DFT often gives such a metal moments that the real one lacks, so this one's may not be real."]}, "run_times": {"this_property": ["The learned potential PET-OMat, first guess at the structure, which DFT may not use (18 atoms): 8 s on 4 vCPUs (Intel Xeon).", "The learned potential PET-OMat, screening and relaxations of candidate slabs, 5 runs: from 31 s (at most 96 atoms, 1 face) to 74 s (at most 96 atoms, 10 faces) on 16 vCPUs, summing to 3.8 min.", "r²SCAN relaxation in a fixed cell, 3 runs (spin-polarised, cell with vacuum): from 3.1 min (36 atoms, 49 k-points, 5 steps) to 18 min (54 atoms, 21 k-points, 6 steps) on 16 vCPUs, summing to 35 min.", "r²SCAN relaxation in a fixed cell, 2 runs (54 atoms, 21 k-points, spin-polarised, cell with vacuum): 66 min (7 steps) and 71 min (6 steps) on 32 vCPUs (AMD EPYC).", "r²SCAN single point, 7 runs (spin-polarised): from 27 s (18 atoms, 700 k-points) to 18 min (54 atoms, 40 k-points, cell with vacuum) on 16 vCPUs, summing to 48 min.", "r²SCAN single point (54 atoms, 40 k-points, spin-polarised, cell with vacuum): 50 min on 32 vCPUs (AMD EPYC).", "r²SCAN relaxation in a fixed cell, with its SCF unconverged, 2 runs (54 atoms, 21 k-points, spin-polarised, cell with vacuum): 19 min each on 16 vCPUs (AMD EPYC).", "r²SCAN single point, with its SCF unconverged (54 atoms, 40 k-points, spin-polarised, cell with vacuum): 71 min on 16 vCPUs (AMD EPYC).", "Together these used 152 vCPU-hours.", "These runs were for 5 cuts of its faces together."]}}